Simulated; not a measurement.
{"formula": "Ca3Ga2Sb4", "space_group": "C2/c", "property": "Mössbauer parameters", "of": {"nucleus": "121Sb"}, "method": {"name": "r²SCAN+rVV10", "program": "dft", "known_error": "In our tests its isomer shifts missed 16 measured ones by 0.5 mm/s on average, and its quadrupole couplings missed 83 measured ones of various elements, three of them Sb's, by 10% in the median."}, "notes": ["The parameters are for atoms at rest. Velocities are for the γ ray of 37.13 keV. The coupling is eQVzz, for the ground level's tabulated quadrupole moment Q of −543 mb (Stone, IAEA, INDC(NDS)-0833, 2021). A site's number counts its element's sites in the structure's order.", "The isomer shift is against InSb, from the density at the nucleus by a straight line that is fitted to the measured shifts of 16 sites. In our tests that line put InSb itself at +0.47 mm/s, and not at zero. How well it ranks similar crystals hasn't been tested.", "Spin–orbit coupling is left out, which can move the gradients at and beside Sb. In our tests it moved some heavy elements' by next to nothing, and Bi's in Bi₂Se₃ by over half.", "Where the asymmetry is near 1, the signs and Vzz's axis say little."], "caution": "Some of these results are doubtful; see the notes after them.", "values": {"sites": {"Sb1": {"isomer_shift_mm_per_s": 0.85, "quadrupole_coupling_mm_per_s": 7.45, "Vzz_1e21_V_per_m2": -17.0, "asymmetry": 0.35, "Vzz_axis": "at 79° to its shortest bond (to Ga)"}, "Sb2": {"isomer_shift_mm_per_s": 0.9, "quadrupole_coupling_mm_per_s": 8.29, "Vzz_1e21_V_per_m2": 18.9, "asymmetry": 0.99}}, "mean_isomer_shift_mm_per_s": 0.87}, "structure": {"cell": {"a": 13.793, "b": 10.896, "c": 7.017, "beta": 92.96}, "sites": [["Ca", "4e", 0, 0.1046, 0.25], ["Ca", "8f", 0.1231, 0.3779, 0.9978], ["Ga", "8f", 0.2039, 0.1184, 0.5896], ["Sb", "8f", 0.1107, 0.3295, 0.4874], ["Sb", "8f", 0.1492, 0.0939, 0.9403]], "relaxed_in": "r²SCAN+rVV10", "starting_structure": "a guess, made by putting other elements into another crystal's structure, and relaxing or resizing it with learned potentials"}, "ground_state": {"method": "r²SCAN+rVV10", "program": "dft", "energy_above_hull_meV_per_atom": 50, "magnetic_order": "none"}, "notes_on_the_results": {"notes": ["At Sb2 the asymmetry is so near 1 that the quadrupole coupling and Vzz have no sign.", "By Löwdin's projections, Sb1's valence shell holds 1.54 s and 3.91 p electrons, of which the p orbital along the axis of Vzz holds 1.48 electrons, and the two across it 1.21 each on average; Sb2's valence shell holds 1.49 s and 3.86 p electrons, of which the p orbital along the axis of Vzz holds 1.48 electrons, and the two across it 1.19 each on average. These counts move charge from anions to cations, so they compare only between sites with like neighbours, and to about 0.03 electron. In our tests such counts followed large changes of a gradient, but not always those of about 10%. In a few test crystals an s electron was worth about −19 mm/s of shift, and a p electron +1.", "The remaining notes are on the crystal's structure and ground state.", "In r²SCAN+rVV10, a gap as narrow as this crystal's is often half the real one, or less."]}, "run_times": {"this_property": ["r²SCAN+rVV10 single point with electric field gradients (18 atoms, 90 k-points): 16 s on 16 vCPUs (AMD EPYC).", "r²SCAN+rVV10 single point (18 atoms, 90 k-points): 15 s on 16 vCPUs (AMD EPYC).", "Together these used 8.3 vCPU-minutes."]}}